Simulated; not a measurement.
{"material": "amorphous La₀.₆Ga₀.₄O₁.₅ on monolayer WS₂", "family": "amorphous insulators on monolayer channels", "design": {"channel": "WS2", "host": "La", "guest": "Ga", "share": 0.4, "nitrogen": 0}, "what": "one periodic stack of amorphous La₀.₆Ga₀.₄O₁.₅ and monolayer WS₂, with two interfaces", "formula": "Ga18La26W12H8O70S24", "method": "A stack is periodic, with one perfect trigonal prismatic sheet of 12 formula units between the two faces of a film of the insulator. The film was melted and quenched alone by the learned potential PET-MAD, with every mass set to 25 u, and four hydrogens on each face, which extra anions balance (two H₂O in an oxide). Restraints kept it within 21 Å, the anions apart, and each hydrogen on an anion near its face. That potential, with D3's dispersion, laid the sheet on the film and set the stack's height. Then r²SCAN+rVV10 relaxed its atoms for up to about eight steps at Γ, and r²SCAN at one other k-point lined up the sheet and the film's middle by the potentials at their atoms. The insulator's edges are medians over 6 cells of the glass alone, which PET-MAD quenched and r²SCAN relaxed. They are from PBE0 with 1/ε∞ of exact exchange, in one snapshot of PET-MAD's zero-point and 300 K vibrations. The sheet is cut from the 2H crystal, as r²SCAN+rVV10 relaxes that. Its edges are the free sheet's in HSE06, each moved as spin–orbit coupling moves r²SCAN's. The code is our DFT code, but for the crystal, the spin–orbit shifts and the glass's ε∞, which are VASP's.", "check_against_measurements": {"summary": "This method failed its check, against 20 barriers for holes by photoemission on MoS₂ and WS₂ of one or more layers. A change of insulator was 1.31 eV off (root mean square), where 0.5 was allowed and predicting no change gives 1.28. The values were 1.0 eV off, and the worst, one each of TiO₂ and ZnO, 2.5 eV. Three changes of channel on silica were 0.95 eV off, against 0.57. Six conduction edges by internal photoemission were from 0.4 eV too low to 1.4 eV too high. These figures are from before hydrogen was tethered to the anions in the melt. The channel's gap, which the barrier for electrons subtracts, is unchecked, as are the density, the permittivity and the bonds.", "properties": {}}, "caveats": ["The barriers rest on the dipoles of the film's faces, which the potential and the assumed amount of hydrogen set, and the standard errors leave that out. The potential feels no long-range field, and nothing keeps a film unpolarised. So a stack's barriers are for the film's middle, between faces whose own can differ by 2 eV. An insulator that is grown on a sheet may meet it quite differently, and its screening of the sheet's gap isn't included.", "A stack has a gap if r²SCAN gives it over 0.3 eV at its one k-point. The others are averaged in, and the mean is unsound if they are the majority.", "By our own rule, a cell is partly crystallised if its cations' strongest Bragg peak is over half a perfect crystal's. Glassy ones have 0.15 to 0.4 of it, and some lie between.", "The hybrid's gaps of these glasses can miss those of real films by about 2 eV either way. Silica's is 9.9 eV against a measured 8.9 (Afanas'ev and Stesmans, 2000).", "The quick quench leaves defects in some films, such as molecules of water, or silicon with under four anions."], "this_stack": {"electron_barrier_ev": 2.475, "hole_barrier_ev": 0.795, "r2scan_gap_at_one_k_point_ev": 1.848}, "mean_of_all_stacks": {"electron_barrier_ev": 2.59, "hole_barrier_ev": 0.679, "percent_with_a_gap": 100.0}, "partly_crystallised": false, "strongest_bragg_peak_of_the_cations": 0.308, "closest_pair_across_without_hydrogen": {"atoms": "S–O", "angstrom": 2.88}, "hydrogens_on_no_anion": 0, "oxygens_with_two_or_more_hydrogens": 0, "quench_ps": 15.9, "structure_from_learned_potential": {"lattice_angstrom": [[10.97, 0.0, 0.0], [-5.485, 9.5, 0.0], [0.0, 0.0, 24.943]], "sites_fractional": [["W", 0.1827, 0.6961, 0.0518], ["S", 0.8504, 0.3627, 0.9876], ["S", 0.8521, 0.3629, 0.1117], ["W", 0.3502, 0.0289, 0.0515], ["S", 0.0174, 0.6966, 0.9884], ["S", 0.0164, 0.6966, 0.1139], ["W", 0.1834, 0.1959, 0.0513], ["S", 0.8499, 0.8617, 0.9886], ["S", 0.8505, 0.864, 0.1144], ["W", 0.3502, 0.5297, 0.0518], ["S", 0.0182, 0.1954, 0.9875], ["S", 0.017, 0.1965, 0.1133], ["W", 0.5174, 0.863, 0.0515], ["S", 0.1843, 0.5309, 0.9895], ["S", 0.1822, 0.5284, 0.1139], ["W", 0.517, 0.3628, 0.0518], ["S", 0.183, 0.0282, 0.9893], ["S", 0.184, 0.0297, 0.114], ["W", 0.6847, 0.6969, 0.0518], ["S", 0.3514, 0.3647, 0.9899], ["S", 0.35, 0.3629, 0.1143], ["W", 0.8507, 0.029, 0.0509], ["S", 0.5172, 0.6957, 0.9889], ["S", 0.5167, 0.6956, 0.1142], ["W", 0.684, 0.1955, 0.0503], ["S", 0.3493, 0.8615, 0.9893], ["S", 0.3503, 0.8627, 0.1141], ["W", 0.8515, 0.53, 0.0509], ["S", 0.516, 0.1958, 0.9883], ["S", 0.5183, 0.1967, 0.1129], ["W", 0.0159, 0.8622, 0.0516], ["S", 0.6838, 0.5292, 0.9901], ["S", 0.6842, 0.5292, 0.1142], ["W", 0.0174, 0.3618, 0.0502], ["S", 0.684, 0.0283, 0.9886], ["S", 0.6844, 0.0306, 0.1136], ["O", 0.0656, 0.3765, 0.6392], ["Ga", 0.7611, 0.5206, 0.815], ["O", 0.8578, 0.298, 0.4035], ["O", 0.9967, 0.658, 0.4058], ["La", 0.9119, 0.3372, 0.3036], ["O", 0.998, 0.5724, 0.6004], ["La", 0.4491, 0.5733, 0.8415], ["La", 0.0843, 0.5507, 0.8014], ["O", 0.4404, 0.8939, 0.3032], ["O", 0.12, 0.869, 0.5734], ["La", 0.8613, 0.264, 0.5607], ["O", 0.1524, 0.6208, 0.7086], ["Ga", 0.5671, 0.1875, 0.6141], ["O", 0.3802, 0.8422, 0.5927], ["O", 0.82, 0.7182, 0.2369], ["O", 0.1906, 0.1241, 0.5076], ["Ga", 0.7831, 0.1111, 0.4211], ["La", 0.1781, 0.2134, 0.6002], ["La", 0.0999, 0.2065, 0.8284], ["La", 0.9036, 0.1649, 0.6956], ["O", 0.8577, 0.4371, 0.8415], ["O", 0.8477, 0.3817, 0.7001], ["La", 0.246, 0.5735, 0.5708], ["O", 0.633, 0.8212, 0.5739], ["La", 0.5667, 0.2402, 0.4158], ["O", 0.0914, 0.8006, 0.2921], ["O", 0.5614, 0.2072, 0.323], ["Ga", 0.2505, 0.4657, 0.3325], ["La", 0.3106, 0.0396, 0.3089], ["O", 0.1141, 0.0823, 0.3085], ["La", 0.1621, 0.8658, 0.4741], ["O", 0.5201, 0.9919, 0.8778], ["O", 0.4256, 0.597, 0.5133], ["Ga", 0.2788, 0.9285, 0.615], ["O", 0.1904, 0.7984, 0.806], ["O", 0.6327, 0.766, 0.7969], ["O", 0.9817, 0.9169, 0.4509], ["O", 0.2714, 0.8701, 0.3826], ["O", 0.2354, 0.4045, 0.4063], ["O", 0.7888, 0.0826, 0.4943], ["Ga", 0.5954, 0.9675, 0.2607], ["O", 0.1841, 0.2089, 0.69], ["O", 0.4111, 0.7171, 0.414], ["O", 0.9329, 0.1023, 0.6021], ["Ga", 0.8207, 0.858, 0.4118], ["O", 0.7784, 0.0975, 0.2773], ["Ga", 0.937, 0.654, 0.2563], ["O", 0.6555, 0.0794, 0.6209], ["O", 0.3779, 0.1236, 0.5917], ["Ga", 0.5931, 0.2716, 0.2545], ["O", 0.6464, 0.5171, 0.6647], ["La", 0.062, 0.8635, 0.7387], ["O", 0.0771, 0.3836, 0.5196], ["La", 0.8548, 0.9147, 0.5374], ["O", 0.0572, 0.3314, 0.7604], ["La", 0.5684, 0.588, 0.2451], ["Ga", 0.6916, 0.4013, 0.7019], ["O", 0.5889, 0.0157, 0.4103], ["O", 0.855, 0.6622, 0.7673], ["O", 0.018, 0.5597, 0.2247], ["O", 0.1098, 0.3098, 0.3012], ["O", 0.1708, 0.05, 0.7986], ["La", 0.5783, 0.5132, 0.5679], ["O", 0.6792, 0.7879, 0.4601], ["O", 0.3516, 0.4468, 0.6145], ["O", 0.1871, 0.447, 0.8684], ["La", 0.2917, 0.9865, 0.8643], ["O", 0.5098, 0.0715, 0.226], ["La", 0.3753, 0.2063, 0.7424], ["O", 0.5468, 0.2256, 0.6824], ["Ga", 0.7609, 0.9529, 0.7956], ["O", 0.1417, 0.5568, 0.3415], ["O", 0.3577, 0.3974, 0.7801], ["O", 0.679, 0.3264, 0.5686], ["O", 0.6811, 0.044, 0.7553], ["O", 0.8903, 0.9658, 0.7425], ["O", 0.6291, 0.3728, 0.7733], ["O", 0.4109, 0.0389, 0.4855], ["O", 0.2802, 0.9439, 0.6882], ["O", 0.2975, 0.21, 0.88], ["O", 0.7652, 0.3219, 0.2243], ["O", 0.4364, 0.5491, 0.3215], ["Ga", 0.4425, 0.8643, 0.3735], ["O", 0.6636, 0.4835, 0.4092], ["La", 0.7112, 0.728, 0.707], ["La", 0.5043, 0.8502, 0.4947], ["O", 0.842, 0.5198, 0.3108], ["La", 0.8667, 0.9333, 0.282], ["O", 0.6327, 0.828, 0.2423], ["O", 0.4462, 0.0757, 0.7956], ["O", 0.6561, 0.5481, 0.8669], ["O", 0.502, 0.3581, 0.2348], ["O", 0.8536, 0.0922, 0.8448], ["O", 0.5159, 0.7745, 0.6829], ["La", 0.4878, 0.5516, 0.4273], ["O", 0.9228, 0.7904, 0.6597], ["La", 0.6874, 0.1906, 0.8238], ["Ga", 0.9529, 0.7125, 0.5998], ["Ga", 0.3753, 0.1682, 0.5172], ["O", 0.481, 0.3497, 0.4947], ["O", 0.3293, 0.1555, 0.3898], ["La", 0.1356, 0.1598, 0.4136], ["La", 0.2721, 0.4666, 0.7077], ["O", 0.3343, 0.6392, 0.7842], ["O", 0.2173, 0.6955, 0.4963], ["Ga", 0.5548, 0.8841, 0.6231], ["Ga", 0.8207, 0.5973, 0.3727], ["Ga", 0.01, 0.5031, 0.6652], ["O", 0.8134, 0.6848, 0.5526], ["La", 0.4129, 0.8623, 0.7476], ["O", 0.7978, 0.7515, 0.3522], ["O", 0.8709, 0.0333, 0.3811], ["Ga", 0.1259, 0.7149, 0.3479], ["La", 0.1013, 0.5032, 0.4402], ["H", 0.9539, 0.4949, 0.1984], ["H", 0.125, 0.18, 0.3017], ["H", 0.4952, 0.0666, 0.1877], ["H", 0.7524, 0.2402, 0.205], ["H", 0.3377, 0.2611, 0.9127], ["H", 0.164, 0.4495, 0.9056], ["H", 0.6855, 0.5417, 0.9028], ["H", 0.5557, 0.9673, 0.9087]]}, "structure_after_r2scan": {"lattice_angstrom": [[10.97, 0.0, 0.0], [-5.485, 9.5, 0.0], [0.0, 0.0, 24.943]], "sites_fractional": [["W", 0.2065, 0.7318, 0.0546], ["S", 0.8754, 0.4002, 0.99], ["S", 0.8755, 0.3981, 0.1147], ["W", 0.3752, 0.0663, 0.0543], ["S", 0.0415, 0.7334, 0.9912], ["S", 0.0408, 0.7328, 0.1175], ["W", 0.2085, 0.2328, 0.0543], ["S", 0.8747, 0.8985, 0.9914], ["S", 0.8747, 0.9006, 0.1179], ["W", 0.3748, 0.5667, 0.0542], ["S", 0.0424, 0.2316, 0.9906], ["S", 0.0418, 0.2333, 0.1169], ["W", 0.5416, 0.8987, 0.0539], ["S", 0.2091, 0.568, 0.9912], ["S", 0.2069, 0.5648, 0.1173], ["W", 0.5417, 0.3995, 0.0546], ["S", 0.2068, 0.0637, 0.9922], ["S", 0.2086, 0.0664, 0.1177], ["W", 0.7084, 0.7333, 0.0549], ["S", 0.3759, 0.4008, 0.9917], ["S", 0.3749, 0.4, 0.1174], ["W", 0.8756, 0.066, 0.0539], ["S", 0.5423, 0.7324, 0.9911], ["S", 0.5408, 0.7325, 0.1174], ["W", 0.708, 0.2327, 0.0528], ["S", 0.3729, 0.898, 0.9916], ["S", 0.3744, 0.8981, 0.1168], ["W", 0.8758, 0.5664, 0.0542], ["S", 0.5404, 0.2335, 0.9907], ["S", 0.5433, 0.2339, 0.1166], ["W", 0.0406, 0.8988, 0.0549], ["S", 0.7089, 0.5668, 0.9926], ["S", 0.7085, 0.5656, 0.1178], ["W", 0.0422, 0.3993, 0.0531], ["S", 0.7093, 0.0653, 0.9912], ["S", 0.7086, 0.0668, 0.1165], ["O", 0.0478, 0.3595, 0.6382], ["Ga", 0.749, 0.5084, 0.8145], ["O", 0.8432, 0.283, 0.4049], ["O", 0.9863, 0.643, 0.4015], ["La", 0.8942, 0.3228, 0.3088], ["O", 0.9817, 0.5538, 0.6017], ["La", 0.4335, 0.547, 0.839], ["La", 0.074, 0.5393, 0.8009], ["O", 0.4321, 0.88, 0.3031], ["O", 0.1101, 0.8517, 0.5726], ["La", 0.8541, 0.2452, 0.5587], ["O", 0.1455, 0.6102, 0.7067], ["Ga", 0.5623, 0.1675, 0.6117], ["O", 0.377, 0.8343, 0.5916], ["O", 0.8453, 0.747, 0.2321], ["O", 0.1842, 0.1058, 0.5063], ["Ga", 0.7733, 0.0947, 0.4205], ["La", 0.1724, 0.2088, 0.5959], ["La", 0.0871, 0.1921, 0.8239], ["La", 0.8977, 0.1427, 0.6927], ["O", 0.8463, 0.4259, 0.841], ["O", 0.8394, 0.3762, 0.7066], ["La", 0.2259, 0.5662, 0.5726], ["O", 0.6261, 0.7978, 0.5746], ["La", 0.5657, 0.2321, 0.4176], ["O", 0.1001, 0.7971, 0.2908], ["O", 0.5728, 0.2088, 0.3216], ["Ga", 0.2332, 0.4464, 0.3311], ["La", 0.3142, 0.0327, 0.31], ["O", 0.1208, 0.0793, 0.3087], ["La", 0.1582, 0.8592, 0.4736], ["O", 0.5347, 0.0466, 0.8855], ["O", 0.4102, 0.5888, 0.5133], ["Ga", 0.2704, 0.9178, 0.6134], ["O", 0.1849, 0.7888, 0.8071], ["O", 0.6237, 0.747, 0.7986], ["O", 0.9706, 0.8997, 0.4474], ["O", 0.2659, 0.8585, 0.3833], ["O", 0.2163, 0.3837, 0.4046], ["O", 0.7788, 0.0603, 0.4927], ["Ga", 0.5877, 0.9525, 0.2616], ["O", 0.1696, 0.1928, 0.6862], ["O", 0.3948, 0.6986, 0.4138], ["O", 0.9288, 0.0851, 0.5995], ["Ga", 0.8085, 0.8423, 0.4089], ["O", 0.7707, 0.0894, 0.274], ["Ga", 0.9453, 0.6645, 0.2524], ["O", 0.6521, 0.0599, 0.6234], ["O", 0.3712, 0.1127, 0.5919], ["Ga", 0.6004, 0.2718, 0.2527], ["O", 0.6314, 0.505, 0.6628], ["La", 0.0531, 0.85, 0.7384], ["O", 0.0727, 0.3735, 0.5185], ["La", 0.8515, 0.8992, 0.5354], ["O", 0.0424, 0.3176, 0.7589], ["La", 0.6004, 0.5893, 0.2654], ["Ga", 0.6832, 0.3945, 0.7003], ["O", 0.5802, 0.0006, 0.4089], ["O", 0.8467, 0.6497, 0.7674], ["O", 0.0086, 0.5665, 0.2131], ["O", 0.089, 0.2942, 0.2981], ["O", 0.1723, 0.0452, 0.7959], ["La", 0.5599, 0.526, 0.5673], ["O", 0.6672, 0.7664, 0.4575], ["O", 0.3383, 0.4434, 0.6139], ["O", 0.1733, 0.4326, 0.8685], ["La", 0.294, 0.9903, 0.8599], ["O", 0.5085, 0.0681, 0.2271], ["La", 0.3662, 0.192, 0.7351], ["O", 0.5491, 0.2162, 0.6792], ["Ga", 0.7507, 0.935, 0.7959], ["O", 0.1298, 0.5424, 0.3392], ["O", 0.3437, 0.3781, 0.7765], ["O", 0.6669, 0.2846, 0.5589], ["O", 0.6703, 0.0172, 0.7513], ["O", 0.8873, 0.9515, 0.7451], ["O", 0.615, 0.3659, 0.7712], ["O", 0.4065, 0.0304, 0.4852], ["O", 0.2701, 0.9318, 0.6866], ["O", 0.2827, 0.2075, 0.8822], ["O", 0.7718, 0.311, 0.2223], ["O", 0.4211, 0.5255, 0.3253], ["Ga", 0.4335, 0.8484, 0.3735], ["O", 0.6533, 0.472, 0.4029], ["La", 0.7004, 0.7127, 0.7081], ["La", 0.4968, 0.8362, 0.4943], ["O", 0.8251, 0.5201, 0.3016], ["La", 0.8763, 0.9466, 0.2802], ["O", 0.6277, 0.8138, 0.2454], ["O", 0.4406, 0.0609, 0.7897], ["O", 0.6452, 0.5313, 0.8688], ["O", 0.5258, 0.3719, 0.2291], ["O", 0.841, 0.0784, 0.8438], ["O", 0.5001, 0.748, 0.6811], ["La", 0.473, 0.5319, 0.4272], ["O", 0.9115, 0.7752, 0.6599], ["La", 0.6858, 0.1861, 0.8128], ["Ga", 0.9418, 0.6974, 0.5999], ["Ga", 0.3744, 0.1611, 0.5179], ["O", 0.4687, 0.3444, 0.4955], ["O", 0.3307, 0.1469, 0.39], ["La", 0.1306, 0.1443, 0.4141], ["La", 0.2623, 0.4565, 0.7057], ["O", 0.3232, 0.6234, 0.784], ["O", 0.2047, 0.6852, 0.4966], ["Ga", 0.5481, 0.8651, 0.6228], ["Ga", 0.8141, 0.588, 0.3686], ["Ga", 0.9953, 0.4859, 0.6669], ["O", 0.8053, 0.6709, 0.5516], ["La", 0.3987, 0.8437, 0.7438], ["O", 0.7841, 0.7392, 0.3472], ["O", 0.8627, 0.021, 0.3793], ["Ga", 0.1236, 0.7054, 0.3469], ["La", 0.0968, 0.495, 0.4404], ["H", 0.9255, 0.4759, 0.206], ["H", 0.125, 0.1728, 0.3015], ["H", 0.4792, 0.0493, 0.1902], ["H", 0.7593, 0.2205, 0.2115], ["H", 0.3205, 0.2601, 0.9148], ["H", 0.1394, 0.422, 0.9048], ["H", 0.6747, 0.5138, 0.9029], ["H", 0.5846, 0.0247, 0.912]]}, "definitions": "The barrier for holes is the channel's valence edge less the insulator's, and that for electrons is the insulator's conduction edge less the channel's. By our own rule, the glass's valence edge passes over one filled level for every 20 anions, which in oxides usually puts it 0.2 to 0.7 eV under the highest, and with nitrogen can put it further. Its conduction edge passes over up to as many empty levels that are spread over fewer than ten atoms.", "run_times": ["r²SCAN and HSE06 on the channel in our DFT code, 2 runs (3 to 12 atoms): 22 to 28 s each on 16 vCPUs (AMD EPYC, Intel Xeon).", "melt, quench and vibrations of the glass with PET-MAD, 6 runs (100 atoms): 925 to 2,149 s each on 4 vCPUs (AMD EPYC, Intel Xeon).", "r²SCAN relaxation of the glass in our DFT code, 6 runs (100 atoms): 144 to 600 s each on 16 vCPUs (AMD EPYC).", "levels of the glass in our DFT code, once with HSE06 and twice with dielectric-dependent PBE0, 6 runs (100 atoms): 343 to 1,923 s each on 16 vCPUs (AMD EPYC, Intel Xeon).", "melt and quench of the film with PET-MAD, 16 runs (122 atoms): 1,922 to 2,741 s each on 4 vCPUs (AMD EPYC).", "relaxation of the sheet on the film with PET-MAD and D3, 16 runs (158 atoms): 393 to 560 s each on 4 vCPUs (AMD EPYC).", "r²SCAN+rVV10 relaxation of the stack in our DFT code, 16 runs (158 atoms): 78 to 249 s each on 16 vCPUs (AMD EPYC, Intel Xeon)."]}